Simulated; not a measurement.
{"fragment": "Ir(EtCp)(cod)", "formula": "IrC15H21", "abbreviations": {"EtCp": "ethylcyclopentadienyl, C7H9", "cod": "1,5-cyclooctadiene, C8H12"}, "face": "IrAl(110)", "about": "Part of a network of reactions for the thermal atomic layer deposition of IrAl on itself. The slab was cut from the crystal at rev-vdW-DF2's lattice (a = 3.006 Å), and is 6.5 Å thick, with its lowest 50% of atoms held and Al and Ir outermost. In rev-vdW-DF2 it had the lowest surface energy, by only 1 to 3%, of 8 endings of 5 low-index faces that aren't polar, each in its smallest cell, at chemical potentials midway between those of the film's equilibria with its two neighbouring solids. In rev-vdW-DF2's tests of this slab with Cl, CO and an adatom, a finer k-mesh than the energies' moved an energy of adsorption by up to 0.04 eV (2.2%), a wider cell (where the site was the same) by 0.02 eV (1.0%), and more held layers by 0.08 eV (4.1%), where the percentages are of those energies' mean size.", "method": "Plane-wave PAW DFT. rev-vdW-DF2 made the structures and vibrations, from starts that learned potentials proposed, and r²SCAN+rVV10, optB88-vdW and RPBE are single points on those structures. optB88-vdW is close kin to rev-vdW-DF2, so their agreement shows little, and RPBE has no dispersion, so it binds large fragments too weakly. A star marks what is adsorbed. Each fragment is alone in its cell on a clean face, where a film that grows is crowded and rough. Energies are electronic, with no zero-point energy unless they say so. The slab is Al56Ir56, with its lowest 56 atoms held, in a cell of 1.79 nm² by 27.5 Å, with a dipole correction. Its k-mesh is 2×2 shifted for structures and 2×2 shifted for energies, which are extrapolated from a Gaussian smearing of 0.2 eV. Each energy had a search for lower electronic states. rev-vdW-DF2's also tested for a magnet, and the other methods have spin only where it found one. Free molecules and solids were relaxed in rev-vdW-DF2 too, in cells and meshes of their own, and each method has one cutoff for them and the slab. Atoms count as bonded within 1.22 times the sum of their covalent radii plus 0.1 Å, and hollows of different stacking aren't told apart. Wavenumbers are with the slab held still, so by the reduced mass the stretch of a bond to one of its atoms is too low, by up to about half where that atom is much the lighter.", "search": "The learned potential PET-MAD relaxed 112 starts, which were made by bringing the free molecule down onto the face, so a form that lies behind a barrier isn't among them. It then tried 96 changes to the lowest. Another learned potential relaxed 144 more starts. DFT relaxed 4 of the proposed structures. Its metal stayed off the slab. ", "known_errors": ["Against 9 binding energies of H, O and small molecules on Ru, Rh and Ir, derived from measurements, the mean absolute error was 0.33 eV (29% of the mean size) in rev-vdW-DF2, 0.49 (43%) in r²SCAN+rVV10, 0.33 (29%) in optB88-vdW and 0.29 (25%) in RPBE. In rev-vdW-DF2, all of them were too strong. RPBE's error is mostly that of NH₃ and two alkanes, which it binds too weakly or not at all. In rev-vdW-DF2, 7 differences between them of over 0.2 eV (0.61 on average) were 25% off, and 100% had the right sign. So rev-vdW-DF2 missed our pass mark (0.2 eV and 25%, with differences under 50% off and 85% right in sign). Trends between faces are barely tested. No measured case had a halogen, a precursor or a large ligand, or was on Mo or a compound.", "In all 26 whole reactions that were checked against tabulated enthalpies (of metal halides, carbonyls and RuO₄), all four methods put the way from the gaseous precursor to the film too far uphill, by a mean 1.6 to 1.9 eV a molecule (47% to 57% of the mean size). Their spread doesn't show this error, and how it's shared among the steps is unknown.", "A random 75 early fragments were searched again, about three times as hard and from another seed. In rev-vdW-DF2 that found a state over 0.1 eV lower (3% of a mean formation energy) in 6 of them, by at most 0.8 eV. The larger ones among them had had about 50 to 65 starts on PET-MAD, where later ones have 112."], "adsorption_energy_eV": {"reaction": "Ir(EtCp)(cod)(g) → Ir(EtCp)(cod)*", "rev-vdW-DF2": -0.97, "r²SCAN+rVV10": -1.15, "optB88-vdW": -1.14, "RPBE": 0.47, "range": "1.62 eV, 174% of their mean size (0.18 eV without RPBE)", "signs": "differ, but only by RPBE's"}, "formation_energy_eV": {"reaction": "Ir(solid) + 15 CH4(g) → Ir(EtCp)(cod)* + 19.5 H2(g)", "rev-vdW-DF2": 14.42, "r²SCAN+rVV10": 16.12, "optB88-vdW": 14.24, "RPBE": 18.16, "range": "3.92 eV, 25% of their mean size (1.88 eV without RPBE)", "signs": "agree"}, "desorption": {"about": "Whole, by detailed balance with an ideal gas, assuming that every collision sticks with no barrier, on 15 sites a nm². It may react sooner. The adsorbate's atoms vibrate harmonically on a rigid slab, with imaginary modes and those under 50 cm⁻¹ raised to that, which understates the entropy of what is loosely bound.", "°C": [200, 300, 400], "rev-vdW-DF2_zero_point_change_on_adsorbing_eV": -0.05, "free_energy_of_adsorption_at_10_Pa_eV": {"rev-vdW-DF2": [0.4, 0.69, 0.97], "r²SCAN+rVV10": [0.22, 0.51, 0.79], "optB88-vdW": [0.24, 0.52, 0.81]}, "log10_rate_constant_per_s": {"rev-vdW-DF2": [7.9, 9.6, 10.8], "r²SCAN+rVV10": [6.0, 8.0, 9.5], "optB88-vdW": [6.1, 8.2, 9.6], "range": [1.9, 1.6, 1.3]}, "unbound_at_this_structure_or_too_weakly_bound_for_a_rate_in": ["RPBE"]}, "in_rev-vdW-DF2": {"bonded": "no bond to the slab", "bonds_to_the_slab_Å": "none, and the nearest contact is 2.29 Å", "own_bonds_Å": {"C2–C6": 1.53, "Ir1–C9": 2.33, "C6–C9": 1.5, "Ir1–C10": 2.23, "C9–C10": 1.45, "Ir1–C12": 2.24, "C10–C12": 1.44, "Ir1–C14": 2.23, "C12–C14": 1.43, "Ir1–C16": 2.29, "C9–C16": 1.42, "C14–C16": 1.44, "Ir1–C18": 2.13, "Ir1–C20": 2.1, "C18–C20": 1.44, "C20–C22": 1.52, "C22–C25": 1.54, "Ir1–C28": 2.13, "C25–C28": 1.53, "Ir1–C30": 2.12, "C28–C30": 1.44, "C30–C32": 1.52, "C18–C35": 1.53, "C32–C35": 1.54}, "bader_charge_e": 0.02, "bader_charges_e": {"Ir1": 0.55, "C2": 0.02, "C6": 0.06, "C9": -0.06, "C10": -0.13, "C12": -0.09, "C14": -0.11, "C16": -0.1, "C18": -0.14, "C20": -0.11, "C22": 0.05, "C25": 0.05, "C28": -0.09, "C30": -0.09, "C32": 0.06, "C35": 0.04}, "work_function_eV": {"clean": 5.18, "with_it": 4.48}, "largest_move_of_a_slab_atom_Å": 0.06, "wavenumbers_cm-1": "21 26 37 41 55 63 72 89 102 127 146 168 175 223 245 259 271 297 322 327 354 392 404 419 488 509 528 571 578 605 642 685 694 753 763 781 799 808 815 821 827 848 855 873 878 890 893 926 956 969 982 990 992 1003 1028 1036 1045 1053 1055 1074 1131 1141 1162 1185 1187 1209 1211 1218 1246 1270 1278 1293 1297 1305 1314 1338 1341 1349 1359 1376 1378 1407 1408 1422 1427 1430 1435 1443 1460 1463 2569 2790 2834 2854 2893 2900 2913 2920 2937 2941 2951 2962 2981 2986 2996 2997 3021 3095 3127 3138 3152", "poses_and_their_eV_above_it_on_the_structures_mesh": [["no bond to the slab", 0.0], ["C to 1 Ir", 0.02], ["C to 1 Ir; H to 1 Ir", 0.03]], "structure_Å": "Ir1 0.00 0.00 4.53; C2 1.16 3.49 3.59; H3 1.46 3.70 4.63; H4 1.70 2.59 3.26; H5 1.48 4.34 2.97; C6 -0.35 3.27 3.47; H7 -0.62 3.12 2.40; H8 -0.88 4.20 3.77; C9 -0.89 2.13 4.27; C10 -1.80 1.11 3.80; H11 -2.20 1.05 2.79; C12 -2.19 0.28 4.91; H13 -2.91 -0.54 4.89; C14 -1.46 0.74 6.05; H15 -1.51 0.32 7.06; C16 -0.67 1.88 5.66; H17 -0.01 2.45 6.31; C18 1.29 -0.49 2.91; H19 1.15 0.25 2.07; C20 0.25 -1.48 3.05; H21 -0.56 -1.43 2.30; C22 0.48 -2.87 3.60; H23 1.00 -3.52 2.86; H24 -0.51 -3.34 3.76; C25 1.25 -2.82 4.93; H26 2.33 -2.91 4.75; H27 0.97 -3.68 5.55; C28 0.95 -1.53 5.68; H29 0.42 -1.67 6.63; C30 1.80 -0.37 5.60; H31 1.86 0.26 6.50; C32 3.04 -0.30 4.73; H33 3.38 0.75 4.72; H34 3.86 -0.89 5.16; C35 2.75 -0.72 3.28; H36 3.39 -0.13 2.60; H37 3.03 -1.78 3.10"}, "run_times": ["a search for a fragment's poses with the learned potential PET-MAD (149 atoms): 1,250 s on 16 vCPUs (AMD EPYC).", "relaxations with a learned potential, and not DFT (149 atoms): 30 s on one shared H100.", "rev-vdW-DF2 relaxation of a slab, 5 runs (112 to 149 atoms): 81 to 4,307 s each on 16 vCPUs (AMD EPYC, Intel Xeon).", "rev-vdW-DF2 single point on a slab, with a search for lower electronic states, 4 runs (112 to 149 atoms): 55 to 1,238 s each on 16 vCPUs (AMD EPYC, Intel Xeon).", "r²SCAN+rVV10 single point on a slab, with a search for lower electronic states, 2 runs (112 to 149 atoms): 202 to 539 s each on 16 vCPUs (AMD EPYC, Intel Xeon).", "optB88-vdW single point on a slab, with a search for lower electronic states, 2 runs (112 to 149 atoms): 88 to 216 s each on 16 vCPUs (AMD EPYC, Intel Xeon).", "RPBE single point on a slab, with a search for lower electronic states, 2 runs (112 to 149 atoms): 48 to 55 s each on 16 vCPUs (AMD EPYC).", "rev-vdW-DF2 force constants of an adsorbate by finite differences in the DFT code, 7 runs (149 atoms): 867 to 2,628 s each on 16 vCPUs (AMD EPYC, Intel Xeon)."]}